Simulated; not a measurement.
{"formula": "Nb2AuC", "space_group": "R3m", "property": "Mössbauer parameters", "of": {"nucleus": "197Au"}, "method": {"name": "r²SCAN", "program": "dft", "known_error": "Those of linear gold(I) were 11 to 38% too small, and those of square-planar gold(III) up to 1.9 mm/s off, most of all where the measured one is near zero."}, "notes": ["Spin–orbit coupling is left out, which can move the gradients at and beside Au. In our tests it moved some heavy elements' by next to nothing, and Bi's in Bi₂Se₃ by over half.", "The line was fitted to shifts from −1.47 to +2.45 mm/s, so one outside that range may be further off."], "values": {"sites": {"Au": {"isomer_shift_mm_per_s": null, "quadrupole_splitting_mm_per_s": -3.72, "Vzz_1e21_V_per_m2": -35.0, "asymmetry": 0, "Vzz_axis": "along c"}}}, "structure": {"cell": {"a": 3.151, "c": 20.882}, "sites": [["Nb", "3a", 0, 0, 0], ["Nb", "3a", 0, 0, 0.2187], ["Au", "3a", 0, 0, 0.4415], ["C", "3a", 0, 0, 0.6098]], "relaxed_in": "r²SCAN", "starting_structure": "a calculated one from the Alexandria database"}, "ground_state": {"method": "r²SCAN", "program": "dft", "energy_above_hull_meV_per_atom": 28, "magnetic_order": "none"}, "notes_on_the_results": {"notes": ["The parameters are for atoms at rest. Velocities are for the γ ray of 77.3 keV. The splitting has the sign of eQVzz, for the ground level's tabulated quadrupole moment Q of +547 mb (Stone, IAEA, INDC(NDS)-0833, 2021).", "At Au the isomer shift comes out as +4.18 mm/s.", "By Löwdin's projections in the DFT code, Au's d orbitals hold 9.57 electrons, and dxy + dx²−y² − (dxz + dyz)/2 − dz² is +0.08, with z along the axis of Vzz. These counts move charge from anions to cations, so they compare only between sites with like neighbours, and to about 0.03 electron. A positive imbalance makes Vzz more positive, but uneven p orbitals, which aren't counted, often outweigh it.", "The isomer shift is against a source in Pt, from the density at the nucleus by a straight line that is fitted to the measured shifts of 12 sites. It misses those by nearly a fifth of their range, so the shift isn't given as a value.", "The remaining notes are on the crystal's structure and ground state.", "The crystal lies 28 meV per atom above another structure of this formula, one from our own calculations in space group P6_3/mmc."]}, "run_times": {"this_property": ["r²SCAN single point with electric field gradients (4 atoms, 17,150 k-points): 3.9 min on 4 vCPUs (Intel Xeon).", "r²SCAN single point with electric field gradients on a coarser k-mesh as a check (4 atoms, 8,000 k-points): 70 s on 4 vCPUs (Intel Xeon).", "r²SCAN single point (4 atoms, 4,624 k-points): 29 s on 4 vCPUs (AMD EPYC).", "Together these used 22 vCPU-minutes."]}}